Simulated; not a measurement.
{"formula": "C22H18CuN2O18Yb2", "space_group": "P-1", "property": "effective masses", "method": {"name": "r²SCAN+rVV10 without spin–orbit coupling or phonons, as the bare bands' conductivity masses, averaged over each edge's carriers at 300 K", "program": "The DFT code and BoltzTraP2 26.3.1"}, "notes": ["A carrier's mass is the harmonic mean over directions.", "The distance to the next band is the least at one k-point, among the states within 0.1 eV of the edge.", "A density-of-states mass is that of one band with both spins which would hold as many carriers.", "Spin–orbit coupling on its heavy atoms can change the masses markedly.", "The moments are held in their order, which a real crystal may have lost at 300 K. Another order, even of nearly the same energy, can halve or double a heavy mass.", "Values are capped at 50 mₑ. A heavier mass is only rough, and the interpolation's noise can make it far too light.", "Coordinates of k are in the reciprocal axes of the conventional cell.", "The remaining notes are on the crystal's structure and ground state.", "r²SCAN binds trivalent Yb too weakly, by about 0.6 eV for each Yb atom beyond its usual error, and divalent YbCl₂ by 0.4, in our tests against measurement. It also puts Yb's filled 4f levels too high, which narrows the gap of a compound of divalent Yb or closes it. r²SCAN binds monovalent Cu in oxides too weakly against divalent Cu and the metal, by about 0.1 eV for each Cu atom in our test against measurement. So it makes Cu₂O unstable against CuO and Cu, though the real one is stable.", "Beside the open 4f shell of trivalent Ce, Eu or Yb, the gap in r²SCAN+rVV10 usually opens at the 4f levels, and was 4 to 8 times too narrow in our tests on five oxides.", "r²SCAN+rVV10 can choose the wrong magnetic order, or give one to a crystal that really has none."], "caution": "Some of these results are doubtful; see the notes after them.", "structure": {"cell": {"a": 6.455, "b": 7.861, "c": 12.916, "alpha": 102.68, "beta": 91.3, "gamma": 101.46}, "sites": [["N", "2i", 0.2137, 0.8899, 0.0498], ["H", "2i", 0.0037, 0.9465, 0.3666], ["H", "2i", 0.0767, 0.6302, 0.9799], ["H", "2i", 0.1023, 0.2244, 0.2963], ["H", "2i", 0.146, 0.8279, 0.2723], ["H", "2i", 0.1523, 0.3027, 0.4207], ["H", "2i", 0.2153, 0.8893, 0.5162], ["H", "2i", 0.3793, 0.9942, 0.4295], ["H", "2i", 0.3597, 0.5101, 0.0601], ["H", "2i", 0.3326, 0.2753, 0.8348], ["Yb", "2i", 0.4302, 0.5748, 0.6497], ["Cu", "1a", 0, 0, 0], ["C", "2i", 0.0875, 0.8362, 0.3513], ["C", "2i", 0.0731, 0.3313, 0.6496], ["C", "2i", 0.209, 0.7159, 0.0312], ["C", "2i", 0.2694, 0.8722, 0.436], ["C", "2i", 0.2739, 0.9205, 0.7757], ["C", "2i", 0.3522, 0.1974, 0.1179], ["C", "2i", 0.369, 0.6521, 0.0737], ["C", "2i", 0.3726, 0.0087, 0.1114], ["C", "2i", 0.3873, 0.7226, 0.4155], ["C", "2i", 0.4591, 0.045, 0.8447], ["C", "2i", 0.4618, 0.2277, 0.8663], ["O", "2i", 0.0932, 0.926, 0.8058], ["O", "2i", 0.1301, 0.3694, 0.5619], ["O", "2i", 0.1587, 0.4308, 0.7363], ["O", "2i", 0.2028, 0.2188, 0.0598], ["O", "2i", 0.2152, 0.2882, 0.3518], ["O", "2i", 0.3125, 0.8271, 0.6877], ["O", "2i", 0.4422, 0.6686, 0.3234], ["O", "2i", 0.43, 0.6464, 0.4885], ["O", "2i", 0.481, 0.3243, 0.1752]], "relaxed_in": "r²SCAN+rVV10", "starting_structure": "a measured one from the Crystallography Open Database"}, "values": {"electron_mass_mₑ": "over 50", "electron_masses_by_direction_mₑ": {"at 2° from [111]": "over 50", "at 22° from a": "over 50", "at 27° from [11−1]": "over 50"}, "electron_mass_within_layers_mₑ": "over 50", "electron_density_of_states_mass_mₑ": 18, "effective_density_of_conduction_states_at_300_K_per_cm3": 1.9e+21, "conduction_bottom_at": "Γ", "distance_to_the_next_conduction_band_of_its_spin_eV": 0.0, "distance_to_the_conduction_bottom_of_the_other_spin_eV": 1.58, "hole_mass_mₑ": 35, "hole_masses_by_direction_mₑ": {"at 14° from b": 17, "at 15° from the normal to the bc plane": 38, "normal to the ab plane": "over 50"}, "hole_mass_within_layers_mₑ": "over 50", "hole_density_of_states_mass_mₑ": 7.1, "effective_density_of_valence_states_at_300_K_per_cm3": 4.7e+20, "valence_top_at": "zone-boundary point k = (0.5, 0, 0)", "distance_to_the_next_valence_band_of_its_spin_eV": 0.62, "distance_to_the_valence_top_of_the_other_spin_eV": 0.34}, "ground_state": {"method": "r²SCAN+rVV10", "program": "dft", "energy_above_hull_meV_per_atom": 155, "magnetic_order": "ferrimagnetic", "kind_of_order_is_decided_in_this_method": false}, "notes_on_the_results": {"notes": ["The conduction band comes within 0.02 eV of its bottom at the zone-boundary point k = (0.5, 0, −0.5) too.", "Electrons, whose edge lies at Γ: 86 mₑ at 2° from [111], 1100 at 22° from a and 4600 at 27° from [11−1], with a harmonic mean of 230. Within the layers the mass runs from 86 mₑ at 2° from [111] to 1100 at 20° from a, with a harmonic mean of 160. Their band comes within 0.02 eV of that edge at the zone-boundary point k = (0.5, 0, −0.5), where the gap counts as direct. Their density-of-states mass, that of one band with both spins which would hold as many carriers as all their valleys do, is 18.1 mₑ. At the edge's own wavevector, the next band of its spin lies 0.02 eV higher. Among the states within 0.1 eV of the edge, that vertical distance falls to zero. The other spin's edge lies about 1.58 eV higher.", "The valence band comes within 0.02 eV of its top at the zone-boundary point k = (0.5, 0, −0.5) too.", "Holes, whose edge lies at the zone-boundary point k = (0.5, 0, 0): 16.8 mₑ at 14° from b, 38.5 at 15° from the normal to the bc plane and 22000 normal to the ab plane, with a harmonic mean of 35.1. Within the layers the mass runs from 30.3 mₑ at 10° from a to 170 at 9° from [111], with a harmonic mean of 51, or 37.7 with the heavier counted as 50. Their band comes within 0.02 eV of that edge at the zone-boundary point k = (0.5, 0, −0.5), where the gap counts as direct. Their density-of-states mass, that of one band with both spins which would hold as many carriers as all their valleys do, is 7.07 mₑ. At the edge's own wavevector, the next band of its spin lies 0.71 eV lower. Among the states within 0.1 eV of the edge, that vertical distance falls to about 0.62 eV. The other spin's edge lies about 0.34 eV lower.", "The gap of these bands, 0.27 eV, is well under HSE06's, 3.89, but HSE06 can overstate the gaps of such compounds, so either may be the nearer.", "The remaining notes are on the crystal's structure and ground state.", "The magnetic order is undecided, since the lowest states are too close to rank with confidence.", "The ground state's band edges weren't searched for again with spin–orbit coupling, so its gap with that may be too wide."], "on_the_method": {"known_error": "We have no test on magnets or on bands as narrow as its electrons' and holes', whose masses depend strongly on the functional, and whose real carriers often hop as small polarons."}}, "run_times": {"this_property": ["r²SCAN+rVV10 single point with band energies, 5 runs (63 atoms, 64 k-points, spin-polarised): from 93 s (bands at 1 k-point) to 4.0 min (bands at 320 k-points) on 16 vCPUs (AMD EPYC), summing to 13 min.", "BoltzTraP2, band interpolation and Boltzmann transport (63 atoms, 4 bands, 51 irreducible k-points): 3 s on 4 vCPUs (AMD EPYC).", "Together these used 3.4 vCPU-hours."]}}